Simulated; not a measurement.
{"formula": "Ca2CuZn4Ga3", "space_group": "P-4m2", "property": "relaxed structure and formation energy", "method": {"name": "r²SCAN", "program": "dft", "known_error": "On alloys and other crystals with few anions or none in our tests, it missed measured formation enthalpies by 0.05 eV per atom and volumes by 1.5% on average. Its competing phases and elements may have used any of our builds. Put on one zero, their energies agreed within 0.13 meV per atom in nine of ten, but about one magnetic run in fifty ended in another state."}, "notes": ["A learned potential took the relaxation's first steps, and DFT finished it. No distortion of lower symmetry was looked for, except any that an order of spins or orbitals brings, so the crystal may be unstable against one.", "The hull is built from a list of measured and predicted phases of these elements, in the same method. Most of those were relaxed by a learned potential and then loosely by DFT, which in a few left the potential's cell as it was.", "In our tests the cohesive energies of 22 transition metals missed by 0.4 eV per atom on average, and a compound carries its elements' errors in proportion.", "The states at the Fermi level are averaged over about 0.1 eV.", "A label such as Zn1 counts that element's sites, in the structure's order.", "The formation energy is relative to fcc Ca, fcc Cu, hcp Zn and α-Ga.", "Our list of phases has no other structure of this formula, so none was compared."], "structure": {"cell": {"a": 4.159, "c": 10.627}, "sites": [["Ca", "2g", 0, 0.5, 0.2459], ["Cu", "1a", 0, 0, 0], ["Zn", "1c", 0.5, 0.5, 0.5], ["Zn", "1d", 0, 0, 0.5], ["Zn", "2g", 0, 0.5, 0.8709], ["Ga", "1b", 0.5, 0.5, 0], ["Ga", "2g", 0, 0.5, 0.6383]], "relaxed_in": "r²SCAN", "before_relaxation": {"source": "a calculated one from the Alexandria database", "space_group": "P-4m2", "cell": {"a": 4.239, "c": 10.652}, "sites": [["Ca", "2g", 0, 0.5, 0.2466], ["Cu", "1a", 0, 0, 0], ["Zn", "1c", 0.5, 0.5, 0.5], ["Zn", "1d", 0, 0, 0.5], ["Zn", "2g", 0, 0.5, 0.8714], ["Ga", "1b", 0.5, 0.5, 0], ["Ga", "2g", 0, 0.5, 0.638]]}}, "values": {"formation_energy_eV_per_atom": -0.333, "energy_above_hull_meV_per_atom": 57, "cohesive_energy_eV_per_atom": 2.58, "band_gap_eV": 0.0, "states_at_fermi_level_per_eV_per_atom": 0.42, "unenhanced_sommerfeld_coefficient_mJ_per_K2_per_mol_of_atoms": 0.99, "density_g_per_cm3": 5.55, "volume_Å3_per_atom": 18.38, "magnetic_order": "none", "dimensions_of_bonding": 3, "is_polar": false, "nearest_neighbours_Å": {"Zn–Ga": 2.47, "Cu–Zn": 2.49, "Ca–Ga": 3.19}, "neighbours": {"Ca": "6 Ga (4 at 3.19 and 2 at 3.34 Å), 8 Zn (4 at 3.19 and 4 at 3.41 Å) and 2 Cu at 3.34 Å", "Cu": "4 Zn at 2.49 Å, 4 Ga at 2.94 Å and 4 Ca at 3.34 Å [distorted cuboctahedron]", "Zn1 and Zn2": "4 Ga at 2.55 Å, 4 Zn at 2.94 Å and 4 Ca at 3.41 Å [distorted cuboctahedron]", "Zn3": "3 Ga (1 at 2.47 and 2 at 2.49 Å), 2 Cu at 2.49 Å and 4 Ca at 3.19 Å", "Ga1": "4 Zn at 2.49 Å, 4 Cu at 2.94 Å and 4 Ca at 3.34 Å [distorted cuboctahedron]", "Ga2": "5 Zn (1 at 2.47 and 4 at 2.55 Å) and 4 Ca at 3.19 Å"}, "lowest_mixture_of_other_formulas": [{"formula": "CaCu2Zn9", "space_group": "I4_1/amd", "share_of_atoms": 0.5, "formation_energy_eV_per_atom": -0.216, "structure_is_from": "Alexandria"}, {"formula": "CaGa2", "space_group": "P6_3/mmc", "share_of_atoms": 0.45, "formation_energy_eV_per_atom": -0.601, "structure_is_from": "the Materials Project"}, {"formula": "CaCu2Zn3", "space_group": "P6/mmm", "share_of_atoms": 0.05, "formation_energy_eV_per_atom": -0.239, "structure_is_from": "Alexandria"}], "energy_above_that_mixture_meV_per_atom": 57}, "notes_on_the_results": {"notes": ["No lower state came from starting with parallel spins."]}, "run_times": {"relaxation_and_ground_state": ["The learned potential PET-MAD, first guess at the structure, which DFT may not use (10 atoms): 17 s on 4 vCPUs (AMD EPYC).", "r²SCAN single point, 5 runs (10 atoms): from 10 s (196 k-points, light settings) to 22 s (64 k-points, spin-polarised) on 4 vCPUs (AMD EPYC), summing to 89 s.", "r²SCAN relaxation (10 atoms, 196 k-points, 5 steps): 25 s on 4 vCPUs (AMD EPYC).", "r²SCAN single point with band energies (10 atoms, 256 k-points, bands at 126 k-points): 17 s on 16 vCPUs (AMD EPYC).", "Together these used 13 vCPU-minutes."]}}